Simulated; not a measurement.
{"material": "Pt₂Al", "family": "alloyed compounds of solder joints and wire bonds", "design": {"compound": "Pt2Al", "pad_additive": "none", "pad_percent": 50, "solder_additive": "none", "solder_percent": 40}, "formula": "Pt2Al", "started_from": "a structure of the plain compound from a list of calculated crystals, which a learned potential may have relaxed", "space_group_of_that_start": "Pmma", "method": "r²SCAN, at 0 K, with the cell and atoms relaxed and without spin–orbit coupling", "check_against_measurements": {"summary": "For plain compounds the change of volume passed its check against diffraction, where differences between two missed by 1.6 percentage points (root mean square, 106 crystals), or 2.1 for those of Fe and Co (19). So did an additive's effect on it in alloys without Fe or Co, missing by 0.8 in 10 series. The heat was compared with calorimetry on 52 crystals, and on 11 additions, whose effects it missed by 3.7 kJ for each mole of atoms, against a bar of 2.5, and the energy above rivals is unchecked.", "properties": {"change of volume": {"bar": "missed, with an error in an additive's effect of 1.01 percentage points in alloys with Fe or Co, the only ones that missed, against a bar of 1 and 1.7 for predicting no change", "least_change_taken_as_resolved": "2.2 percentage points"}, "heat of reaction": {"bar": "missed, with an error in a change of 11 kJ for each mole of atoms, against a bar of 8 and 27 for predicting no change", "least_change_taken_as_resolved": "11.1 kJ/mol of atoms"}}}, "warnings": "The compound is in the lowest of the ordered structures that were tried, which isn't always the one that is known, and it may form only when hot or under pressure. Most measured compounds of Cu, Ni, Fe and Co give out more heat than is calculated, so a positive heat needn't mean that one doesn't form. The rivals are the elements and a list of binary compounds, calculated in the same way, with no solid solutions or ternary compounds. Phonons aren't tested.", "volume_change_on_forming_from_the_solid_elements_percent": -5.7, "heat_of_formation_kJ_per_mole_of_atoms": -87.41, "energy_above_its_rivals_kJ_per_mole_of_atoms": -1.95, "rivals_lowest_mixture_by_shares_of_the_atoms": {"Pt3Al": 0.333, "Pt5Al3": 0.667}, "largest_move_of_an_atom_on_relaxing_angstrom": 0.01, "largest_strain_of_the_cells_shape_percent": 0.1, "passes_the_test_of_stability": true, "test_of_stability": "On relaxing, no atom moves by over 0.6 Å and the cell's shape strains by at most 12%. The crystal also lies at most 5 kJ for each mole of atoms above its rivals, or, if the compound without additives already lies above its own rivals, at most 5 kJ more than that.", "volume_cubic_angstrom_per_atom": 14.614, "density_g_per_cm3": 15.799, "structure_before_relaxing": {"cell_angstrom": [[16.4926, 0.0, 0.0], [0.0, 3.9492, 0.0], [0.0, 0.0, 5.5019]], "symbols": ["Al", "Al", "Al", "Al", "Al", "Al", "Al", "Al", "Pt", "Pt", "Pt", "Pt", "Pt", "Pt", "Pt", "Pt", "Pt", "Pt", "Pt", "Pt", "Pt", "Pt", "Pt", "Pt"], "fractional_positions": [[0.75, 0.0, 0.20598], [0.25, 0.0, 0.79402], [0.59132, 0.0, 0.6907], [0.40868, 0.0, 0.3093], [0.90868, 0.0, 0.6907], [0.09132, 0.0, 0.3093], [0.5, 0.5, 0.0], [0.0, 0.5, 0.0], [0.34376, 0.5, 0.05164], [0.65624, 0.5, 0.94836], [0.16779, 0.5, 0.55619], [0.83221, 0.5, 0.44381], [0.33221, 0.5, 0.55619], [0.66779, 0.5, 0.44381], [0.25, 0.0, 0.2722], [0.75, 0.0, 0.7278], [0.84376, 0.5, 0.94836], [0.15624, 0.5, 0.05164], [0.5, 0.5, 0.5], [0.0, 0.5, 0.5], [0.56908, 0.0, 0.20298], [0.43092, 0.0, 0.79702], [0.93092, 0.0, 0.20298], [0.06908, 0.0, 0.79702]]}, "structure_after_relaxing": {"cell_angstrom": [[16.3631, -0.0, 0.0], [0.0, 3.9241, 0.0], [0.0, 0.0, 5.4625]], "symbols": ["Al", "Al", "Al", "Al", "Al", "Al", "Al", "Al", "Pt", "Pt", "Pt", "Pt", "Pt", "Pt", "Pt", "Pt", "Pt", "Pt", "Pt", "Pt", "Pt", "Pt", "Pt", "Pt"], "fractional_positions": [[0.75, 0.0, 0.20586], [0.25, 0.0, 0.79414], [0.59131, -0.0, 0.68954], [0.40869, 0.0, 0.31046], [0.90869, 0.0, 0.68954], [0.09131, -0.0, 0.31046], [0.5, 0.5, -0.0], [-0.0, 0.5, -0.0], [0.34361, 0.5, 0.05244], [0.65639, 0.5, 0.94756], [0.1676, 0.5, 0.55636], [0.8324, 0.5, 0.44364], [0.3324, 0.5, 0.55636], [0.6676, 0.5, 0.44364], [0.25, 0.0, 0.27295], [0.75, 0.0, 0.72705], [0.84361, 0.5, 0.94756], [0.15639, 0.5, 0.05244], [0.5, 0.5, 0.5], [-0.0, 0.5, 0.5], [0.56918, -0.0, 0.20196], [0.43082, -0.0, 0.79804], [0.93082, 0.0, 0.20196], [0.06918, -0.0, 0.79804]]}, "unused_percentage": "Where the design's additive is \"none\", nothing is added, and the percentage beside it has no effect.", "run_times": ["r²SCAN relaxation of the cell, 2 runs (24 atoms): 74 to 223 s each on 16 vCPUs (AMD EPYC).", "r²SCAN bands in the DFT code (24 atoms): 37 s on 16 vCPUs (AMD EPYC)."]}